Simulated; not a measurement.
{"material": "amorphous SiO₂/largely crystalline HfO₂ with an oxide layer of 50% Ra and 50% Th", "family": "dipole layers between amorphous silica and largely crystalline hafnia", "design": {"dopant": "Ra", "codopant": "Th", "share": 50}, "added_cations_1e14_per_cm2": {"Ra": 3.63, "Th": 3.63}, "method": "Learned potentials made this structure. NEP89 quenched the two films, and PET-MAD relaxed them, and then, with every mass set to 25 u, melted the middle of the stack at 5000 K, held it at 3200 K for 4.5 ps, cooled it to 1400 K in 9 ps and then to 100 K, and relaxed it. r²SCAN at 500 eV (PAW, Γ point, dipole correction) then relaxed it for up to 12 steps, towards 0.12 eV/Å. Atoms tagged 0 stayed where the potentials put them, and those tagged 2 moved as one body. The undoped stacks' and crystalline oxides' values were calculated beforehand in the DFT code, with the same PAW files. A threshold shift is the vacuum step of a blank, which is the same stack with a layer of HfO₂, less this stack's.", "check_against_measurements": "This method missed its check: for six elements, differences between mean shifts were 0.32 V off, where 0.25 was allowed and predicting no change gives 0.44. That supports a large change's direction, and not its size. The other quantities are unchecked. No measured shift was compared for Ra. No measured shift was compared for Th.", "limits": "There is no silicon channel, gate metal or fixed charge, and the layer was put at the interface by hand. The potentials have no explicit long-range electrostatics. PET-MAD's energies favour large dipoles more than r²SCAN's do, so it probably exaggerates differences between layers. The slab's free faces can set its gap. The melt's height is fixed by an assumed volume for each oxide, which the added thickness mostly repeats.", "note": "This is one small glass. Its step scatters from glass to glass by 0.6 to 1.2 V, depending on the layer, so only the mean of many is a prediction. A state's shares are as the DFT code divides it among the atoms, and another division would give other shares.", "zero_of_the_shifts": "The blank only adds HfO₂ to HfO₂, which should shift nothing, yet its vacuum step lies 0.26 ± 0.05 V from that of the stack with no layer, for an unknown cause. So the zero of these shifts is unsure by about that much, and those from the blank were mostly more negative than the measured ones.", "threshold_shift_of_all_cells_V": {"mean": -0.759, "standard_error": 0.076, "cells": 128, "mean_from_the_stack_with_no_layer": -0.494}, "r2SCAN": {"vacuum_step_hafnia_less_silica_eV": -0.814, "slab_gap_eV": 4.374, "highest_filled_state_shares": {"O": 0.92, "Si": 0.01, "Hf": 0.03, "Th": 0.01, "Ra": 0.04}, "lowest_empty_state_shares": {"O": 0.61, "Si": 0.07, "Hf": 0.09, "Th": 0.12, "Ra": 0.11}, "threshold_shift_V": -1.572, "largest_force_left_eV_per_angstrom": 0.153, "dopants": {"Ra": {"effective_coordination_number": 5.51, "oxygen_bond_angstrom": 2.794, "share_of_its_oxygens_on_Si": 0.55, "share_of_its_oxygens_on_Hf": 0.5}, "Th": {"effective_coordination_number": 4.92, "oxygen_bond_angstrom": 2.286, "share_of_its_oxygens_on_Si": 0.74, "share_of_its_oxygens_on_Hf": 0.16}}, "Si_O_Si_bridges": 41, "oxygens_on_one_Si": 15, "O_O_bonds": 0}, "structure_from_the_learned_potentials": {"cell_angstrom": [10.5, 10.5, 30.0], "elements": "O Si Si Si O O O Si O O O Si Si O Si O Si Si Si O Si O O Si O O O Si Si O O O O O Si O O Si O O Si O O O O Si O O Si O O O O Si O Si O O O Si Si O O Si O O O O O O O O Hf O O Hf O O O O Hf O O Hf Hf O Hf O O O Hf O Hf O O O O O Hf O Hf O O O Hf O O Hf O O Hf Hf O O Hf O O O O Hf Hf O O O O Hf O Hf O O Hf O O O Hf O O O Hf O Hf O O Hf O O O Th Th Ra O Th O O O O O O Ra O O Ra Ra Th", "tags": "11100011111001000110111001011001110001011000001100101011000001110010000121212211121221122211111221212111221211112122221122111122221211222222112111111111111111111111", "positions_angstrom": [[3.634, 3.218, 12.435], [4.231, 4.368, 11.495], [6.214, 7.619, 9.18], [1.159, 3.825, 6.02], [6.919, 7.622, 6.036], [6.469, 1.469, 6.258], [10.216, 4.17, 10.041], [6.916, 5.744, 11.656], [6.7, 1.337, 12.298], [8.222, 2.383, 10.324], [5.602, 8.994, 9.771], [8.874, 3.632, 6.346], [10.361, 4.846, 8.521], [2.073, 7.673, 13.06], [3.841, 4.795, 5.824], [1.033, 4.197, 7.607], [7.846, 0.888, 6.935], [8.122, 1.717, 13.175], [3.961, 9.529, 10.251], [4.77, 3.497, 5.425], [6.285, 8.003, 13.508], [10.317, 0.455, 10.532], [1.154, 4.256, 12.766], [8.081, 8.376, 6.92], [1.217, 0.791, 8.257], [10.019, 8.328, 12.086], [1.856, 8.238, 7.438], [2.174, 3.052, 13.194], [0.864, 10.31, 9.486], [8.982, 2.022, 6.639], [10.392, 9.069, 8.89], [7.106, 6.702, 12.95], [6.527, 6.639, 10.402], [4.682, 7.585, 13.443], [2.26, 1.358, 7.154], [3.602, 4.779, 7.423], [3.718, 9.927, 8.648], [8.973, 3.574, 11.02], [2.317, 4.683, 5.232], [8.379, 5.099, 11.364], [5.546, 0.18, 12.673], [7.567, 8.204, 8.479], [1.594, 2.268, 6.006], [10.159, 4.002, 5.394], [4.715, 6.122, 5.503], [6.066, 3.047, 6.308], [4.069, 3.988, 9.926], [4.473, 0.112, 11.433], [0.318, 7.854, 7.914], [0.245, 6.421, 8.687], [2.105, 9.902, 10.475], [8.157, 9.908, 6.379], [5.132, 0.283, 14.213], [4.162, 3.597, 8.366], [9.0, 0.424, 12.749], [3.482, 7.3, 12.353], [7.372, 3.883, 5.784], [3.384, 2.216, 7.967], [7.768, 0.681, 8.52], [3.17, 9.232, 7.271], [5.41, 7.195, 6.512], [5.808, 4.594, 11.857], [3.452, 5.745, 11.876], [0.095, 10.353, 16.513], [5.585, 6.609, 8.028], [2.811, 0.039, 6.378], [7.8, 1.829, 14.725], [9.612, 7.793, 6.793], [8.996, 4.578, 7.668], [4.389, 8.449, 6.58], [5.712, 3.369, 7.88], [1.582, 1.603, 12.79], [4.27, 0.047, 24.339], [1.975, 7.118, 19.025], [5.743, 0.048, 22.954], [3.157, 0.047, 20.71], [2.978, 8.804, 24.712], [8.263, 7.046, 22.76], [4.675, 6.887, 18.964], [5.41, 9.208, 17.374], [0.537, 1.733, 19.363], [8.266, 3.547, 22.761], [9.645, 8.78, 20.946], [4.271, 3.547, 24.342], [6.855, 5.3, 23.246], [4.386, 1.592, 20.316], [0.575, 5.258, 19.124], [5.738, 7.048, 22.952], [0.172, 1.797, 24.762], [0.171, 8.798, 24.765], [6.068, 2.001, 19.242], [9.927, 7.121, 19.059], [8.612, 3.544, 20.655], [5.839, 1.668, 17.271], [1.925, 5.271, 20.932], [3.017, 0.048, 22.754], [5.418, 8.796, 24.768], [1.895, 8.755, 21.095], [9.522, 3.547, 24.343], [7.218, 6.977, 19.035], [1.604, 5.302, 23.24], [1.891, 1.833, 21.075], [0.427, 5.368, 17.18], [9.872, 10.49, 19.163], [1.608, 1.799, 23.239], [0.487, 7.05, 22.95], [7.228, 3.688, 19.142], [6.858, 1.797, 23.248], [4.369, 8.942, 20.412], [7.135, 1.835, 21.055], [5.969, 8.645, 19.221], [8.565, 7.044, 20.658], [5.742, 3.548, 22.955], [7.139, 5.346, 21.132], [1.607, 8.8, 23.238], [0.492, 0.049, 22.949], [0.169, 5.299, 24.765], [5.416, 5.299, 24.768], [9.652, 1.765, 20.892], [3.228, 3.562, 20.564], [9.52, 7.048, 24.342], [8.269, 0.041, 22.762], [1.976, 3.417, 18.979], [0.678, 9.003, 17.299], [4.422, 5.298, 20.956], [8.456, 0.018, 20.652], [3.015, 3.55, 22.758], [9.525, 0.045, 24.341], [8.229, 5.3, 24.716], [8.232, 1.8, 24.717], [0.579, 8.804, 19.443], [2.975, 5.304, 24.711], [0.762, 10.226, 15.021], [6.978, 0.042, 19.153], [6.856, 8.798, 23.245], [3.011, 7.057, 22.756], [0.49, 3.55, 22.95], [2.979, 1.8, 24.711], [4.268, 7.05, 24.34], [5.419, 1.797, 24.768], [3.246, 7.01, 20.582], [2.314, 3.148, 14.802], [8.229, 8.797, 24.718], [5.875, 5.3, 19.558], [8.968, 3.05, 12.629], [6.773, 8.381, 14.978], [9.963, 6.067, 14.384], [8.092, 0.105, 10.49], [0.177, 6.274, 12.46], [3.246, 2.109, 16.821], [9.666, 5.296, 20.75], [6.758, 0.092, 16.017], [9.949, 3.452, 19.032], [4.697, 3.688, 19.009], [6.473, 9.288, 12.483], [7.113, 8.744, 21.043], [0.528, 1.306, 17.184], [3.688, 8.078, 10.97], [9.028, 7.263, 16.467], [8.968, 10.132, 16.405], [1.995, 0.05, 19.124], [10.247, 3.534, 15.472], [3.121, 7.869, 16.598], [0.746, 10.088, 12.716]]}, "structure_after_r2SCAN": {"cell_angstrom": [10.5, 10.5, 30.0], "elements": "O Si Si Si O O O Si O O O Si Si O Si O Si Si Si O Si O O Si O O O Si Si O O O O O Si O O Si O O Si O O O O Si O O Si O O O O Si O Si O O O Si Si O O Si O O O O O O O O Hf O O Hf O O O O Hf O O Hf Hf O Hf O O O Hf O Hf O O O O O Hf O Hf O O O Hf O O Hf O O Hf Hf O O Hf O O O O Hf Hf O O O O Hf O Hf O O Hf O O O Hf O O O Hf O Hf O O Hf O O O Th Th Ra O Th O O O O O O Ra O O Ra Ra Th", "tags": "11100011111001000110111001011001110001011000001100101011000001110010000121212211121221122211111221212111221211112122221122111122221211222222112111111111111111111111", "positions_angstrom": [[3.489, 3.229, 12.392], [4.144, 4.359, 11.479], [6.205, 7.621, 9.174], [1.159, 3.825, 6.02], [6.919, 7.622, 6.036], [6.469, 1.469, 6.258], [10.165, 4.195, 10.03], [6.838, 5.714, 11.638], [6.631, 1.319, 12.244], [8.198, 2.364, 10.31], [5.592, 8.992, 9.759], [8.874, 3.632, 6.346], [10.361, 4.846, 8.521], [1.96, 7.702, 12.898], [3.841, 4.795, 5.824], [1.033, 4.197, 7.607], [7.846, 0.888, 6.935], [8.022, 1.713, 13.154], [3.934, 9.52, 10.221], [4.77, 3.497, 5.425], [6.144, 7.986, 13.441], [10.319, 0.518, 10.494], [0.983, 4.269, 12.563], [8.081, 8.376, 6.92], [1.217, 0.791, 8.257], [9.891, 8.436, 11.833], [1.856, 8.238, 7.438], [2.022, 3.178, 13.176], [0.849, 10.323, 9.478], [8.982, 2.022, 6.639], [10.392, 9.069, 8.89], [7.004, 6.691, 12.917], [6.496, 6.627, 10.383], [4.556, 7.558, 13.34], [2.26, 1.358, 7.154], [3.602, 4.779, 7.423], [3.718, 9.927, 8.648], [8.927, 3.552, 11.02], [2.317, 4.683, 5.232], [8.3, 5.075, 11.333], [5.46, 0.191, 12.602], [7.567, 8.204, 8.479], [1.594, 2.268, 6.006], [10.159, 4.002, 5.394], [4.715, 6.122, 5.503], [6.066, 3.047, 6.308], [4.035, 3.983, 9.91], [4.405, 0.132, 11.361], [0.318, 7.854, 7.914], [0.245, 6.421, 8.687], [2.084, 9.899, 10.452], [8.157, 9.908, 6.379], [4.942, 0.308, 14.099], [4.162, 3.597, 8.366], [8.946, 0.454, 12.709], [3.378, 7.292, 12.241], [7.372, 3.883, 5.784], [3.384, 2.216, 7.967], [7.768, 0.681, 8.52], [3.17, 9.232, 7.271], [5.41, 7.195, 6.512], [5.72, 4.578, 11.858], [3.346, 5.736, 11.796], [-0.142, 10.197, 16.287], [5.585, 6.609, 8.028], [2.811, 0.039, 6.378], [7.67, 1.811, 14.691], [9.612, 7.793, 6.793], [8.996, 4.578, 7.668], [4.389, 8.449, 6.58], [5.712, 3.369, 7.88], [1.5, 1.642, 12.989], [3.99, -0.018, 24.007], [1.667, 7.029, 18.805], [5.462, -0.017, 22.622], [2.851, -0.01, 20.376], [2.697, 8.74, 24.379], [7.982, 6.982, 22.428], [4.361, 6.811, 18.664], [5.05, 9.197, 17.097], [0.268, 1.686, 19.015], [7.985, 3.482, 22.429], [9.334, 8.73, 20.638], [3.99, 3.483, 24.01], [6.574, 5.236, 22.914], [4.091, 1.528, 20.025], [0.32, 5.185, 18.918], [5.457, 6.984, 22.62], [-0.109, 1.732, 24.43], [-0.11, 8.734, 24.432], [5.712, 1.983, 18.898], [9.623, 7.042, 18.796], [8.307, 3.475, 20.291], [5.423, 1.636, 16.976], [1.631, 5.204, 20.667], [2.736, -0.016, 22.421], [5.138, 8.732, 24.435], [1.602, 8.714, 20.792], [9.242, 3.482, 24.01], [6.907, 6.919, 18.692], [1.323, 5.237, 22.908], [1.593, 1.752, 20.765], [0.372, 5.446, 16.966], [9.59, 10.421, 18.849], [1.327, 1.735, 22.907], [0.206, 6.986, 22.617], [6.924, 3.637, 18.778], [6.577, 1.733, 22.915], [4.068, 8.881, 20.116], [6.838, 1.77, 20.708], [5.607, 8.562, 18.867], [8.25, 6.993, 20.319], [5.462, 3.484, 22.623], [6.843, 5.279, 20.807], [1.326, 8.735, 22.906], [0.211, -0.015, 22.616], [-0.112, 5.234, 24.433], [5.135, 5.234, 24.436], [9.362, 1.722, 20.525], [2.94, 3.481, 20.243], [9.24, 6.984, 24.01], [7.988, -0.023, 22.429], [1.643, 3.383, 18.735], [0.412, 8.847, 17.057], [4.129, 5.249, 20.674], [8.151, -0.037, 20.292], [2.734, 3.485, 22.426], [9.245, -0.019, 24.009], [7.948, 5.236, 24.383], [7.951, 1.735, 24.384], [0.292, 8.727, 19.151], [2.694, 5.239, 24.379], [0.693, 10.081, 14.879], [6.728, -0.01, 18.73], [6.575, 8.734, 22.913], [2.73, 6.993, 22.424], [0.209, 3.486, 22.617], [2.698, 1.736, 24.378], [3.987, 6.985, 24.008], [5.138, 1.733, 24.436], [2.978, 6.967, 20.277], [2.205, 3.455, 14.755], [7.948, 8.733, 24.386], [5.56, 5.244, 19.263], [8.856, 3.057, 12.633], [6.611, 8.362, 14.899], [9.959, 6.172, 14.184], [8.105, 0.044, 10.49], [0.056, 6.33, 12.257], [2.934, 1.308, 16.009], [9.355, 5.211, 20.461], [6.559, 0.019, 15.965], [9.63, 3.412, 18.64], [4.398, 3.647, 18.755], [6.359, 9.281, 12.434], [6.804, 8.701, 20.696], [0.238, 1.196, 16.876], [3.642, 8.039, 10.851], [8.694, 7.145, 16.264], [8.766, 9.946, 16.097], [1.695, -0.0, 18.804], [10.051, 3.546, 15.419], [2.327, 6.985, 16.206], [0.676, 10.1, 12.64]]}, "run_times": ["melt and quench of 2 cells with the learned potential PET-MAD, 64 runs (164 atoms): 2,146 to 8,077 s each on 4 vCPUs (AMD EPYC, Intel Xeon).", "r²SCAN relaxation, 128 runs (164 atoms): 296 to 2,464 s each on 16 vCPUs (AMD EPYC, Intel Xeon).", "HSE06 single point, 4 runs (164 atoms): 992 to 1,272 s each on 16 vCPUs (Intel Xeon)."]}